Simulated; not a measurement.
{"formula": "Ca4N2ClF", "space_group": "R-3m", "property": "electric field gradients and quadrupole couplings", "method": {"name": "r²SCAN", "program": "dft", "known_error": "In our tests on 74 crystals, 83 quadrupole couplings of various elements lay typically 10% from the measured ones, and within 25% four times in five, though small ones can be far off."}, "notes": ["The gradients are for atoms at rest. Vzz is the tensor's principal value of largest size. A coupling is the size of eQVzz/h, for the isotope's tabulated quadrupole moment Q (Stone, IAEA, INDC(NDS)-0833, 2021). A site's number counts its element's sites in the structure's order.", "The remaining notes are on the crystal's structure and ground state.", "The gap in r²SCAN is typically 20 to 30% too narrow, by our tests."], "structure": {"cell": {"a": 3.586, "c": 36.79}, "sites": [["Ca", "6c", 0, 0, 0.1237], ["Ca", "6c", 0, 0, 0.3899], ["N", "6c", 0, 0, 0.2432], ["Cl", "3a", 0, 0, 0], ["F", "3b", 0, 0, 0.5]], "relaxed_in": "r²SCAN", "starting_structure": "a calculated one, made by putting other elements into a structure from the Materials Project or the Crystallography Open Database and relaxing it with the learned potential PET-OMat"}, "values": {"sites": {"Ca1": {"Vzz_1e21_V_per_m2": 2.99, "asymmetry": 0.0, "isotope": "43Ca", "quadrupole_coupling_size_MHz": 2.95, "highest_NQR_line_MHz": 0.632}, "Ca2": {"Vzz_1e21_V_per_m2": 1.69, "asymmetry": 0.0, "isotope": "43Ca", "quadrupole_coupling_size_MHz": 1.67, "highest_NQR_line_MHz": 0.357}, "N": {"Vzz_1e21_V_per_m2": 1.33, "asymmetry": 0.0, "isotope": "14N", "quadrupole_coupling_size_MHz": 0.656, "highest_NQR_line_MHz": 0.492}, "Cl": {"Vzz_1e21_V_per_m2": 3.27, "asymmetry": 0.0, "Vzz_axis": "along c", "isotope": "35Cl", "quadrupole_coupling_size_MHz": 6.46, "highest_NQR_line_MHz": 3.23}, "F": {"Vzz_1e21_V_per_m2": -1.56, "asymmetry": 0.0}}}, "ground_state": {"method": "r²SCAN", "program": "dft", "energy_above_hull_meV_per_atom": 6, "magnetic_order": "none"}, "notes_on_the_results": {"notes": ["By Löwdin's projections, Cl's p orbital along the axis of Vzz holds 1.80 electrons, and the two across it 1.86 each on average. These counts move charge from anions to cations, so they compare only between sites with like neighbours, and to about 0.03 electron. In our tests an imbalance of under 0.2 electron followed the gradient poorly."]}, "run_times": {"this_property": ["r²SCAN single point with electric field gradients (8 atoms, 289 k-points): 10 s on 4 vCPUs (Intel Xeon).", "r²SCAN single point (8 atoms, 289 k-points): 12 s on 4 vCPUs (Intel Xeon).", "Together these used 88 vCPU-seconds."]}}